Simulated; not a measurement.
{"formula": "Na4CeO4", "space_group": "C2/m", "property": "refractive index and optical absorption", "method": {"name": "r²SCAN by independent particles, moved to HSE06's gap, without excitons, local fields, phonons or spin–orbit coupling", "program": "dft", "known_error": "In our tests on 54 crystals with direct gaps over 1.2 eV, it missed the refractive index measured below the gap by 3% on average, while Abbe numbers were about a quarter too high, and absorption near the edge was often only half the measured."}, "notes": ["r²SCAN misplaces the f levels of Ce, so the transitions from or to them are unreliable.", "The onsets share the error of HSE06's gap. In our three tests on gaps that end in an empty f level, HSE06 without spin–orbit coupling lay 0 to 1.1 eV above the measured optical gap.", "The remaining notes are on the crystal's structure and ground state.", "The gap in r²SCAN is typically 20 to 30% too narrow, by our tests."], "caution": "Some of these results are doubtful; see the notes after them.", "values": {"refractive_index_at_long_wavelengths": 1.77, "electronic_permittivity": 3.15, "refractive_index_at_589_nm": 1.83, "refractive_index_at_589_nm_by_polarisation": {"at 28° from c": 1.75, "along b": 1.83, "at 60° from a": 1.91}, "birefringence_at_long_wavelengths": 0.139, "birefringence_at_589_nm": 0.161, "abbe_number": 19, "onset_of_direct_absorption_at_1_per_μm_eV": 4.02, "onset_above_band_gap_eV": 0.2, "onset_of_direct_absorption_at_10_per_μm_eV": 4.33, "direct_absorption_at_589_nm_per_μm": 0, "efficiency_of_an_ideal_solar_cell_0.5_μm_thick_by_direct_absorption_percent": 0.1}, "structure": {"cell": {"a": 11.368, "b": 3.52, "c": 8.16, "beta": 121.89}, "sites": [["Na", "4i", 0.2049, 0, 0.8192], ["Na", "4i", 0.3653, 0, 0.6024], ["Ce", "2a", 0, 0, 0], ["O", "4i", 0.1996, 0, 0.2775], ["O", "4i", 0.4247, 0, 0.109]], "relaxed_in": "r²SCAN", "starting_structure": "a calculated one from the Alexandria database"}, "ground_state": {"method": "r²SCAN", "program": "dft", "energy_above_hull_meV_per_atom": 10, "magnetic_order": "none"}, "notes_on_the_results": {"notes": ["Every transition is moved up by 1.25 eV, which makes the least direct gap 3.83 eV, as in HSE06. That is also its band gap, to within 0.02 eV.", "The transition across r²SCAN's least direct gap, at Γ, is forbidden or nearly so: its Kane energy 2|p|²/m is under 0.01 eV. No transition at that point up to 3.0 eV higher has a mean Kane energy of 1 eV.", "Some polarisation reaches 1 per μm at 3.85 eV, and at 4.14 eV all of them do, a spread of 0.29 eV. The first polarisation lies at 45° from a and the last at 21° from c, 83° apart.", "Up to 11 eV, the mean ε₂, smoothed by 0.1 eV, has peaks of 4.3 at 6.1 eV, 1.3 at 7.4 eV and 3.5 at 9.6 eV.", "Spin–orbit coupling, which is left out, narrows the band gap by 0.06 eV, and may move the onsets by as much."]}, "run_times": {"this_property": ["HSE06 single point with band energies (9 atoms, 81 k-points, bands at 8 k-points): 80 s on 16 vCPUs (AMD EPYC).", "r²SCAN single point with independent-particle optics (9 atoms, 120 k-points, 60-point k-mesh for the optics, 78 bands, k·p interpolation between the k-points): 70 s on 4 vCPUs (Intel Xeon).", "r²SCAN single point with independent-particle optics (9 atoms, 120 k-points, 1 k-point for the optics, 28 empty bands): 20 s on 4 vCPUs (Intel Xeon).", "Together these used 27 vCPU-minutes."]}}